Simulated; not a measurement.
{"formula": "Sr2AlGeP", "space_group": "P2_1/m", "property": "point defect", "of": {"defect": "Ni on Al's site"}, "method": {"name": "HSE06 supercell at one k-point, with the atoms held where r²SCAN+rVV10 left them after a search in PBEsol, and corrected for its size", "program": "VASP 6.6.1, with our DFT code for the band gap and the permittivities, and pydefect 0.10.1 for the correction", "known_error": "Twelve levels of V to Ni in five semiconductors, none an oxide or halide, lay 0.2 eV too near the valence band on average and up to 0.75."}, "notes": ["Charges from +1 to −3 were calculated, in a supercell of 50 atoms whose images lie 10.9 Å apart. There, at one mean-value k-point, away from Γ, VASP relaxed 25 defect structures with PBEsol, and then, with r²SCAN+rVV10, the best at each charge that the defect held. A relaxation stops, often at its first step in the second functional, once it is predicted to gain under 4 meV more in the first or 8 meV in the second, and that gain is counted. One that runs out of steps may have up to 50 meV left. The size correction (after Kumagai and Oba) uses a static permittivity of 17 to 22 by axis.", "VASP then ran HSE06 on four of the defect's structures and on the perfect cell, with the atoms held. Those are the states that were stable in r²SCAN or might become so, with any other spin that lay lowest in PBEsol but that neither of the two could hold, and the hybrid hasn't tested any other charge. The valence-band top is the perfect cell's highest level, moved by r²SCAN's step from its k-point to the true top, and the gap of 0.7 eV is HSE06's by our DFT code.", "Only the nearest neighbours are listed, so longer bonds may be left out."], "caution": "Some of these results are doubtful; see the notes after them.", "structure": {"cell": {"a": 7.521, "b": 4.246, "c": 9.296, "beta": 107.16}, "sites": [["Sr", "2e", 0.176, 0.25, 0.4004], ["Sr", "2e", 0.2295, 0.25, 0.9625], ["Al", "2e", 0.5078, 0.25, 0.7311], ["Ge", "2e", 0.6812, 0.25, 0.3031], ["P", "2e", 0.8235, 0.25, 0.8238]], "relaxed_in": "r²SCAN+rVV10", "starting_structure": "a calculated one from the Alexandria database"}, "values": {"host_band_gap_eV": 0.68, "stable_charges": [0, -1, -2], "transition_levels": [{"charges": "0/-1", "above_valence_band_eV": 0.24, "below_conduction_band_eV": 0.44}, {"charges": "-1/-2", "above_valence_band_eV": 0.61, "below_conduction_band_eV": 0.08}]}, "ground_state": {"method": "r²SCAN+rVV10", "program": "our DFT code", "energy_above_hull_meV_per_atom": 47, "magnetic_order": "none"}, "notes_on_the_results": {"notes": ["As the Fermi level rises through the gap, the defect's charge goes from 0 to −1, then −2. (0/−1) lies 0.24 eV above the valence-band top and 0.44 eV below the conduction-band bottom. (−1/−2) lies 0.61 eV above the valence-band top and 0.08 eV below the conduction-band bottom. No positive state was found to be stable in the gap (though the crossing (+1/0) lies only 0.01 eV inside the valence band).", "Counting from the valence-band top, the study from r²SCAN+rVV10's energies, in the same gap, has (+1/0) at 0.07 eV; (0/−1) at 0.36 eV.", "At a charge of −1, with two unpaired electrons and 69% of the atoms' spin on one Ni, it has 1 P at 2.14 Å and 2 Ge at 2.39 Å, where Al had 1 P at 2.27 Å and 2 Ge at 2.52 Å. At a charge of −2, with one unpaired electron and 93% of the atoms' spin on one Ni, it has 1 P at 2.20 Å and 2 Ge at 2.45 Å, where Al had 1 P at 2.27 Å and 2 Ge at 2.52 Å. At a charge of 0, with one unpaired electron and 62% of the atoms' spin on one Ni, it has 1 P at 2.10 Å and 2 Ge at 2.32 Å, where Al had 1 P at 2.27 Å and 2 Ge at 2.52 Å.", "Where Ni has a partly filled d or f shell, its levels are less sure, since its structures and spins come from semilocal functionals, and a hybrid too can misplace such a shell. That near the conduction-band bottom, and at so high a charge, (−1/−2) may not lie in the gap at all, given the error of the correction for the cell's size.", "The remaining notes are on the crystal's structure and ground state.", "In r²SCAN+rVV10, a gap as narrow as this crystal's is often half the real one, or less."]}, "run_times": {"this_property": ["Our DFT code, r²SCAN single point, 2 runs (10 atoms): 9 s (36 k-points) and 24 s (144 k-points) on 4 vCPUs (AMD EPYC).", "Our DFT code, r²SCAN single point with band energies (10 atoms, 84 k-points, bands at 142 k-points): 16 s on 16 vCPUs (AMD EPYC).", "Our DFT code, r²SCAN single point with band energies, 3 runs (10 atoms, 84 k-points): from 18 s to 19 s (both of those: bands at 30 k-points) on 4 vCPUs (AMD EPYC), summing to 55 s.", "Our DFT code, HSE06 single point with band energies (10 atoms, 48 k-points, bands at 4 k-points): 1.9 min on 16 vCPUs (Intel Xeon).", "Our DFT code, r²SCAN single point with band energies (10 atoms, 72 k-points, bands at 4 k-points): 12 s on 4 vCPUs (Intel Xeon).", "Our DFT code, r²SCAN DFPT Γ-point phonons, permittivity and Born charges with their ground state (10 atoms, 84 k-points, 360-point k-mesh for the density and further k-points of its own for the field's response): 4.4 min on 16 vCPUs (Intel Xeon).", "pydefect, finite-size charge corrections, 30 runs: 2 to 4 s each on 4 vCPUs, summing to 76 s.", "Its runs, timed or not, include those on the perfect crystal, and the semilocal search for the defect's structures."]}}